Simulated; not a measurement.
{"formula": "Cu2ScAlO4", "space_group": "P-3m1", "property": "dielectric response", "method": {"name": "r²SCAN perturbation theory, at 0 K", "program": "dft", "known_error": "In our tests against measurements, in r²SCAN, electronic permittivities over 5, in transition metals' compounds, were typically 16% too high (12 crystals), and static ones under 20 in those compounds were 13% off (10, mostly measured at room temperature)."}, "notes": ["Our six compounds of Cu had electronic permittivities 15 to 38% too high.", "The indices and the reflectance, at normal incidence, hold well below the gap and above the vibrations, and the polarisability is by Clausius and Mossotti's relation. A single permittivity is a mean over directions, and the single index and the reflectance follow from the mean electronic permittivity. The principal indices are listed lowest first, and the birefringence is their spread.", "Tensors have x along a and y in the plane of a and b, and a Born tensor is that of the atom at its site's listed position, with a row for each direction of the field. An element's sites are numbered in the structure's order.", "The listed frequencies are harmonic, at Γ and transverse, with each degenerate set given once. Stability away from Γ wasn't calculated.", "The remaining notes are on the crystal's structure and ground state.", "r²SCAN binds monovalent Cu in oxides too weakly against divalent Cu and the metal, by about 0.1 eV for each Cu atom in our test against measurement. So it makes Cu₂O unstable against CuO and Cu, though the real one is stable.", "r²SCAN puts Cu's and Ag's filled d levels too high, so such a compound's gap is typically 0.8 to 1.5 eV too narrow, and can close."], "caution": "Some of these results are doubtful; see the notes after them.", "structure": {"cell": {"a": 3.029, "c": 11.388}, "sites": [["Cu", "2d", "1/3", "2/3", 0.257], ["Sc", "1a", 0, 0, 0], ["Al", "1b", 0, 0, 0.5], ["O", "2d", "1/3", "2/3", 0.0964], ["O", "2d", "1/3", "2/3", 0.4197]], "relaxed_in": "r²SCAN", "starting_structure": "a calculated one from the Open Quantum Materials Database"}, "values": {"static_permittivity": 10.8, "electronic_permittivity": 5.39, "ionic_permittivity": 5.36, "refractive_index": 2.32, "principal_refractive_indices": [2.144, 2.405, 2.405], "birefringence": 0.261, "reflectance_below_the_gap": 0.158, "electronic_polarisability_Å3_per_formula_unit": 12.8, "static_permittivity_tensor": [[12.5, 0, 0], [0, 12.5, 0], [0, 0, 7.3]], "electronic_permittivity_tensor": [[5.78, 0, 0], [0, 5.78, 0], [0, 0, 4.6]], "born_charges_e": [{"site": "Cu", "mean": 0.88, "tensor": [[0.6, 0, 0], [0, 0.6, 0], [0, 0, 1.45]]}, {"site": "Sc", "mean": 3.75, "tensor": [[4.19, 0, 0], [0, 4.19, 0], [0, 0, 2.87]]}, {"site": "Al", "mean": 3.26, "tensor": [[3.23, 0, 0], [0, 3.23, 0], [0, 0, 3.3]]}, {"site": "O1", "mean": -2.3, "tensor": [[-2.39, 0, 0], [0, -2.39, 0], [0, 0, -2.11]]}, {"site": "O2", "mean": -2.09, "tensor": [[-1.92, 0, 0], [0, -1.92, 0], [0, 0, -2.42]]}], "infrared_active_frequencies_cm-1": [62, 149, 300, 387, 400, 419, 647, 771], "permittivity_that_each_adds": [0.01, 0.01, 0.01, 0.02, 4.43, 0.08, 0.8, 0.01], "other_optical_frequencies_cm-1": [107, 252, 395, 423, 727, 770], "highest_polar_longitudinal_frequency_cm-1": 807}, "ground_state": {"method": "r²SCAN", "program": "dft", "energy_above_hull_meV_per_atom": 83, "magnetic_order": "none"}, "notes_on_the_results": {"notes": ["The k-mesh may be coarse for the vibrations. It wasn't refined further, since a small error in their forces would change the static permittivity by under 4%.", "Of the 5.36 that the ions add to the mean permittivity, 4.43 comes from the vibration at 400 cm⁻¹ (kinetic energy 61% O, 22% Sc and 16% Al) and 0.80 from that at 647 cm⁻¹ (74% O and 11% Cu). The polar vibrations' mean frequency, weighted by what each adds and taken over inverse squares, is 420 cm⁻¹. That leaves out those under 400 cm⁻¹, which together add only 0.04.", "The lowest optical vibration's kinetic energy is 44% O, 33% Sc and 21% Al, and the highest one's 73% O and 17% Al.", "The structure's symmetry forbids piezoelectricity."]}, "run_times": {"this_property": ["r²SCAN DFPT Γ-point phonons, permittivity and Born charges with their ground state (8 atoms, 225 k-points, further k-points of its own for the field's response): 20 s on 16 vCPUs (Intel Xeon)."]}}